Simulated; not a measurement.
{"formula": "Sc5Ru3", "space_group": "P6_3/mcm", "property": "Bader charges", "method": {"name": "r²SCAN, with Bader's analysis of the density", "program": "our DFT code", "known_error": "In our tests on over 100 crystals, our DFT code's and VASP's mean charges of an element differed by 0.01 e in the median, and by about 0.3 e at most, in perchlorates, where our DFT code's match a calculation with all the electrons."}, "notes": ["A Bader charge is not an oxidation state: in a salt it's usually smaller, and in an alloy it also counts how the atoms share the space.", "Our own script averages the atoms' charges, and gives any maximum of the density on a bond between two like atoms of a non-metal or metalloid to those atoms.", "Electrons between the atoms, as in an electride, count as an atom's unless the density has a maximum there."], "caution": "The crystal's structure or ground state is in some doubt; see the notes after the results.", "values": {"mean_charges_e": {"Sc": 1.4, "Ru": -2.33}, "mean_basin_volumes_Å3": {"Sc": 12.0, "Ru": 30.2}}, "structure": {"cell": {"a": 7.703, "c": 5.861}, "sites": [["Sc", "4d", "1/3", "2/3", 0], ["Sc", "6g", 0.2588, 0, 0.25], ["Ru", "6g", 0.6029, 0, 0.25]], "relaxed_in": "r²SCAN", "starting_structure": "a calculated one from the Materials Project"}, "ground_state": {"method": "r²SCAN", "program": "our DFT code", "energy_above_hull_meV_per_atom": 93, "magnetic_order": "none"}, "notes_on_the_results": {"notes": ["The remaining notes are on the crystal's structure and ground state.", "Another structure of this formula, one from Alexandria in space group P4/mmm, lies 92 meV per atom below the crystal."]}, "run_times": {"this_property": ["Our DFT code, r²SCAN single point with Bader charges (16 atoms, 441 k-points): 28 s on 4 vCPUs (AMD EPYC)."]}}